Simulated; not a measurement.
{"formula": "V4Co2C", "space_group": "Fd-3m", "property": "relaxed structure and formation energy", "method": {"name": "r²SCAN", "program": "dft", "known_error": "On magnetic metals in our tests, it missed measured formation enthalpies by 0.08 eV per atom and volumes by 2% on average. Its competing phases and elements may have used any of our builds. Put on one zero, their energies agreed within 0.13 meV per atom in nine of ten, but about one magnetic run in fifty ended in another state."}, "notes": ["A learned potential took the relaxation's first steps, and DFT finished it. No distortion of lower symmetry was looked for, except any that an order of spins or orbitals brings, so the crystal may be unstable against one.", "The hull is built from a list of measured and predicted phases of these elements, in the same method. Most of those were relaxed by a learned potential and then loosely by DFT, which in a few left the potential's cell as it was.", "In our tests the cohesive energies of 22 transition metals missed by 0.4 eV per atom on average, and a compound carries its elements' errors in proportion.", "The states at the Fermi level are averaged over about 0.1 eV.", "A label such as V1 counts that element's sites, in the structure's order.", "Our list of phases has no other structure of this formula, so none was compared.", "r²SCAN puts the magnetic metals Cr, Fe and Co too low in energy beside many of their compounds, so one that has been made can seem unstable, most of all where that element is among its competing phases. In our tests, the formation energies of CoSb, Co₂P, Zr₂Co, HfCo₂, FeGe, FeSi and Cr₃Si lay about 0.1 to 0.2 eV per atom above measured ones, but those of Pt's alloys with Cr or Fe (CrPt₃, FePt, FePt₃ and Fe₃Pt) lay about as far below.", "r²SCAN can give a metal moments that are too large, or that the real one lacks, and can choose the wrong order."], "values": {"formation_energy_eV_per_atom": -0.313, "energy_above_hull_meV_per_atom": 20, "cohesive_energy_eV_per_atom": 5.42, "band_gap_eV": 0.0, "states_at_fermi_level_per_eV_per_atom": 0.54, "unenhanced_sommerfeld_coefficient_mJ_per_K2_per_mol_of_atoms": 1.28, "density_g_per_cm3": 6.94, "volume_Å3_per_atom": 11.41, "magnetic_order": "ferromagnetic", "kind_of_order_is_decided_in_this_method": true, "net_moment_μB_per_formula_unit": 3.82, "dimensions_of_bonding": 3, "is_polar": false, "nearest_neighbours_Å": {"V–C": 2.03, "V–Co": 2.35}, "neighbours": {"V1": "6 Co at 2.35 Å and 6 V at 2.81 Å [icosahedron]", "V2": "2 C at 2.03 Å (142° apart), 4 Co (2 at 2.57 and 2 at 2.82 Å) and 10 V (2 at 2.81, 4 at 2.85 and 4 at 2.89 Å)", "Co": "9 V (3 at 2.35, 3 at 2.57 and 3 at 2.82 Å) and 3 Co at 2.55 Å", "C": "6 V at 2.03 Å [CV₆ octahedron]"}, "lowest_mixture_of_other_formulas": [{"formula": "VCo", "space_group": "Pm-3m", "share_of_atoms": 0.571, "formation_energy_eV_per_atom": -0.155, "structure_is_from": "the Materials Project"}, {"formula": "V2C", "space_group": "Pnma", "share_of_atoms": 0.429, "formation_energy_eV_per_atom": -0.572, "structure_is_by_analogy": true}], "energy_above_that_mixture_meV_per_atom": 20}, "structure": {"origin_choice": 2, "cell": {"a": 10.851}, "sites": [["V", "16c", 0, 0, 0], ["V", "48f", 0.4394, 0.125, 0.125], ["Co", "32e", 0.2081, 0.2081, 0.2081], ["C", "16d", 0.5, 0.5, 0.5]], "relaxed_in": "r²SCAN", "before_relaxation": {"source": "a calculated one from the Alexandria database", "space_group": "Fd-3m", "origin_choice": 2, "cell": {"a": 10.877}, "sites": [["V", "16c", 0, 0, 0], ["V", "48f", 0.4396, 0.125, 0.125], ["Co", "32e", 0.209, 0.209, 0.209], ["C", "16d", 0.5, 0.5, 0.5]]}}, "notes_on_the_results": {"notes": ["The formation energy is relative to bcc V, ferromagnetic fcc Co (lower in r²SCAN than its usual form) and graphite.", "The V₂C in the mixture lies 9 meV per atom below a measured form, which is in space group Pbcn (COD 1533881)."]}, "run_times": {"relaxation_and_ground_state": ["The learned potential PET-OMat, first guess at the structure, which DFT may not use (28 atoms): 12 s on 4 vCPUs (AMD EPYC).", "r²SCAN single point, 2 runs (28 atoms): 21 s (5×5×5 k-mesh, light settings) and 28 s (3×3×3 k-mesh, spin-polarised) on 4 vCPUs (Intel Xeon).", "r²SCAN single point, 15 runs (spin-polarised): from 7 s (28 atoms, 5×5×5 k-mesh, light settings) to 5.2 min (56 atoms, 256 k-points) on 16 vCPUs (Intel Xeon), summing to 13 min.", "r²SCAN relaxation, 2 runs (spin-polarised): 30 s (28 atoms, 5×5×5 k-mesh, 5 steps) and 1.7 min (56 atoms, 64 k-points, 4 steps) on 16 vCPUs (Intel Xeon).", "r²SCAN single point with band energies (28 atoms, 8×8×8 k-mesh, bands at 47 k-points, spin-polarised): 52 s on 16 vCPUs (Intel Xeon).", "Together these used 4.2 vCPU-hours."]}}